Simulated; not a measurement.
{"formula": "AgGaS2", "space_group": "I-42d", "property": "point defect", "of": {"defect": "Mg on Ga's site"}, "method": {"name": "HSE06 supercell at one k-point, with the atoms held where r²SCAN left them after a search in PBEsol, and corrected for its size", "program": "VASP 6.6.1, with our DFT code for the band gap and the permittivities, and pydefect 0.10.1 for the correction", "known_error": "Only two deep acceptors' levels were checked, which were 0.06 and 0.13 eV deeper than measured; it binds localised holes less deeply than our study in r²SCAN, by up to 2 eV in the widest gaps."}, "notes": ["Charges from +1 to −1 were calculated, in a supercell of 48 atoms whose images lie 10.5 Å apart. There, at one mean-value k-point, away from Γ, VASP relaxed eight defect structures with PBEsol, and then, with r²SCAN, the best at each charge that the defect held. A relaxation stops, often at its first step in the second functional, once it is predicted to gain under 4 meV more in the first or 8 meV in the second, and that gain is counted. One that runs out of steps may have up to 50 meV left. The size correction (after Kumagai and Oba) uses a static permittivity of 9.0 to 9.1 by axis.", "Only the nearest neighbours are listed, so longer bonds may be left out.", "The remaining notes are on the crystal's structure and ground state.", "r²SCAN puts Cu's and Ag's filled d levels too high, so such a compound's gap is typically 0.6 to 1.1 eV too narrow, and can close."], "caution": "Some of these results are doubtful; see the notes after them.", "structure": {"cell": {"a": 5.756, "c": 10.391}, "sites": [["Ag", "4a", 0, 0, 0], ["Ga", "4b", 0, 0, 0.5], ["S", "8d", 0.2893, 0.25, 0.125]], "relaxed_in": "r²SCAN", "starting_structure": "a measured one from the Crystallography Open Database"}, "values": {"host_band_gap_eV": 2.25, "stable_charges": [0, -1], "further_charges_may_be_stable": true, "transition_levels": [{"charges": "0/-1", "above_valence_band_eV": null, "below_conduction_band_eV": null}]}, "ground_state": {"method": "r²SCAN", "program": "our DFT code", "energy_above_hull_meV_per_atom": 0, "magnetic_order": "none"}, "notes_on_the_results": {"notes": ["VASP then ran HSE06 on three of the defect's structures and on the perfect cell, with the atoms held. Those are the states that were stable in r²SCAN or might become so, and the hybrid hasn't tested any other charge. The valence-band top is the perfect cell's highest level, moved by r²SCAN's step from its k-point to the true top, and the gap of 2.2 eV is HSE06's by our DFT code.", "As the Fermi level rises through the gap, the defect's charge goes from 0 to −1. (0/−1) isn't settled: at a charge of 0, the study in r²SCAN, with self-interaction taken out, traps its hole, and the hybrid binds it less than that study does, and by under 0.6 eV if at all, on a structure from that study. It isn't known whether the defect can turn positive.", "Counting from the valence-band top, the study from r²SCAN's energies, in the same gap, has (0/−1) at 0.42 eV. That study's energy at a charge of 0 isn't plain r²SCAN's, whose self-interaction tends to spread a carrier. The trapped hole's energy is taken from its orbital, as calculated in the same structure without that carrier.", "At a charge of −1, it has 4 S at 2.39 Å, where Ga had 4 S at 2.29 Å.", "With self-interaction taken out, the study in r²SCAN traps a hole 0.42 eV from the valence-band top, at a charge of 0. Methods can differ by half an eV or more on such a carrier, even on one structure.", "At a charge of 0 at least one starting structure didn't settle, or rearranged the whole cell, and is left out.", "These further numbers aren't settled. A state at a charge of 0 isn't counted, since a carrier is bound less than in r²SCAN with its self-interaction taken out. If it is counted, then by HSE06's own states, at 0 and −1, (0/−1) lies 0.25 eV above the valence-band top. The energy of so spread a hole depends on the cell. At its one k-point, the perfect crystal's highest filled level lies 0.20 eV below the valence-band top, and the hole gains up to 0.13 eV by exchange with itself.", "No starting structure put a second hole into the first one's distortion, so a state with two may lie lower than any here, which would deepen its level or add one."]}, "run_times": {"this_property": ["Our DFT code, r²SCAN single point (8 atoms, 75 k-points): 6 s on 4 vCPUs (AMD EPYC).", "Our DFT code, HSE06 single point with band energies (8 atoms, 75 k-points, bands at 1 k-point): 32 s on 16 vCPUs (AMD EPYC).", "Our DFT code, r²SCAN single point with band energies (8 atoms, 5×5×5 k-mesh, bands at 4 k-points): 8 s on 4 vCPUs (AMD EPYC).", "Our DFT code, r²SCAN DFPT Γ-point phonons, permittivity and Born charges with their ground state (8 atoms, 5×5×5 k-mesh, further k-points of its own for the field's response): 34 s on 16 vCPUs (AMD EPYC).", "pydefect, finite-size charge corrections, 12 runs: 2 to 3 s each on 4 vCPUs, summing to 27 s.", "Its runs, timed or not, include those on the perfect crystal, and the semilocal search for the defect's structures."]}}